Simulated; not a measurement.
{"formula": "Na2EuSiO4", "space_group": "I-42m", "property": "magnetic ground state among collinear orders", "method": {"name": "r²SCAN", "program": "dft", "known_error": "On compounds whose moments are Eu's in our tests, it told rightly whether a magnet has a net moment or is an antiferromagnet in 40 of 65, gave a net moment to 25 of the 51 antiferromagnets, and gave moments to all 6 that have no magnetic order. Its competing phases and elements may have used any of our builds. Put on one zero, their energies agreed within 0.13 meV per atom in nine of ten, but about one magnetic run in fifty ended in another state."}, "notes": ["The moments are spins alone, and a site's is that within a sphere whose radius is about 0.4 of its atom's shortest bond.", "r²SCAN can make the volume of a compound of divalent Eu 5% too small.", "r²SCAN puts europium's filled 4f states too high, so the real gap may be much wider than r²SCAN's."], "caution": "Some of these results are doubtful; see the notes after them.", "structure": {"cell": {"a": 5.656, "c": 6.497}, "sites": [["Na", "4d", 0, 0.5, 0.25], ["Eu", "2a", 0, 0, 0], ["Si", "2b", 0, 0, 0.5], ["O", "8i", 0.1695, 0.1695, 0.3565]], "relaxed_in": "r²SCAN", "starting_structure": "a calculated one from the Open Quantum Materials Database"}, "values": {"magnetic_order": "ferromagnetic", "kind_of_order_is_decided_in_this_method": true, "net_moment_μB_per_formula_unit": 7.0, "magnetisation_T": 0.79, "site_moments_μB": {"Eu": 6.84}, "list_of_orders": [{"order": "parallel spins", "energy_meV_per_magnetic_atom": 0}, {"order": "spins opposed in half of the Eu–Eu pairs at 5.15 Å, none at 5.66 Å and all at 6.50 Å", "energy_meV_per_magnetic_atom": 1.1}, {"order": "spins opposed in half of the Eu–Eu pairs at 5.15 Å, half at 5.66 Å and all at 6.50 Å", "energy_meV_per_magnetic_atom": 1.1}, {"order": "spins opposed in half of the Eu–Eu pairs at 5.15 Å, all at 5.66 Å and none at 6.50 Å", "energy_meV_per_magnetic_atom": 1.1}, {"order": "spins opposed in all of the Eu–Eu pairs at 5.15 Å, none at 5.66 Å and none at 6.50 Å", "energy_meV_per_magnetic_atom": 2.0}]}, "ground_state": {"method": "r²SCAN", "program": "dft", "energy_above_hull_meV_per_atom": 63}, "notes_on_the_results": {"notes": ["By their coarse meshes of k-points, the list's energies can be several meV off.", "This is the lowest state found from six collinear starts. The list's distances and energies, per Eu, are from rougher runs with fewer k-points, on the structure relaxed from parallel spins. With the full k-points, and relaxed only where that promised a gain, the best other state (spins opposed in half of the pairs at 5.15 Å, half at 5.66 Å and all at 6.50 Å) lies 1.1 meV per Eu higher. The list leaves out further states, from +1.1 up."]}}